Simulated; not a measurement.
{"material": "amorphous Ti₃₆Zr₂₇Ta₂₄Al₁₃ oxide", "family": "amorphous high-κ oxides", "design": {"base": "Ti", "second": "Zr", "second_percent": 27, "third": "Al", "third_percent": 13, "fourth": "Ta", "fourth_percent": 24, "nitrogen": 0}, "nominal_atomic_percent": {"Al": 4.26, "O": 67.27, "Ta": 7.86, "Ti": 11.78, "Zr": 8.84}, "method": "One cell of this glass, which learned potentials quenched from the melt and DFT then relaxed. One cell's values scatter about the glass's. Springs kept the hot anions from pairing. So fast a quench leaves more disorder than a real glass has, and the composition may really crystallise or unmix. VASP then calculated the cells in r²SCAN+rVV10 at one k-point, without spin. A cell counts as relaxed if no force is over 0.15 eV/Å. A learned potential proposes how the ions follow a strain or a field, and directions in which it slides are pinned. That can leave one cell's modulus a fifth too high. The moduli are Voigt's averages, an upper bound. Neighbours are counted within 1.32 times the cation's usual distance to its three nearest anions, and their means are over the cations. The mean bond length averages each kind of bond's median. The formation energy is from the elements' crystals and molecules, whose runs had their own cutoff and k-meshes, with no correction. The electrons' responses are plain r²SCAN's. The spectrum is of independent electrons on a finer mesh, with the empty bands raised by HSE06's shift. Tauc's line is fitted where α is 30,000 to 200,000 per cm, and no gap is given where it ends well below the cells' lowest transitions. The index is at 633 nm, from ε∞ in a finite field, with that spectrum's dispersion.", "check_against_measurements": {"summary": "Against measurements on dense films and bulk glasses of oxides and oxynitrides, this method's mean error, and its root-mean-square error in a change, were: density 1% low and 5% (45 cases); Young's modulus 18% low and 21% (29 cases); index 1% high and 3% (34 cases); dielectric constant κ 3% low and 37% (76 cases); Tauc gap 13% low and 23% (31 cases, and 1 with no value). Over amorphous materials of all sorts, they were 1% high and 2% for 50 bond lengths, and 1% high and 13% for 53 coordination numbers. No formation energy or thermal conductivity was compared.", "properties": {"density": {"bar": "met", "least_change_taken_as_resolved": "12%"}, "Young's modulus": {"bar": "missed, with an error in a change of 21% (23% among films), against a bar of 11% and 64% for predicting no change", "least_change_taken_as_resolved": "26%"}, "refractive index": {"bar": "missed, with an error in a change of 4.1% among films, against a bar of 3.5% and 19% for predicting no change", "least_change_taken_as_resolved": "7%"}, "dielectric constant κ": {"bar": "missed, with an error in a change of 37% (45% among films), against a bar of 15% and 90% for predicting no change", "least_change_taken_as_resolved": "57%"}, "Tauc gap": {"bar": "missed, with an error in a change of 23%, against a bar of 9% and 39% for predicting no change", "least_change_taken_as_resolved": "26%"}, "mean bond length": {"bar": "missed, with an error in a change of 2.7% among films, against a bar of 2% and 22% for predicting no change", "least_change_taken_as_resolved": "4%"}, "mean coordination number": {"bar": "missed, with an error in a change of 13% (15% among films), against a bar of 10% and 69% for predicting no change", "least_change_taken_as_resolved": "17%"}}}, "atoms_in_the_cell": {"Al": 4, "O": 66, "Ta": 8, "Ti": 12, "Zr": 8}, "density_g_per_cm3": 5.369, "youngs_modulus_gpa": 102.69, "mean_coordination": 5.656, "mean_bond_length_angstrom": 1.989, "formation_energy_ev_per_atom": -3.289, "bulk_modulus_gpa": 89.788, "shear_modulus_gpa": 39.213, "failures": [], "structure_from_the_learned_potential": {"cubic_cell_side_angstrom": 10.675, "positions_angstrom": {"Al": [[4.666, 5.67, 6.919], [9.703, 10.001, 1.684], [3.37, 8.533, 7.377], [5.95, 3.942, 4.172]], "O": [[7.453, 3.31, 3.299], [9.358, 0.71, 3.023], [4.564, 8.719, 8.656], [7.078, 2.392, 0.413], [6.189, 0.269, 9.946], [2.021, 8.029, 2.746], [9.016, 0.803, 0.598], [6.057, 7.481, 5.77], [0.351, 0.386, 8.737], [1.243, 3.201, 8.144], [8.056, 9.364, 1.709], [9.428, 3.544, 1.932], [7.492, 7.726, 7.937], [10.083, 8.817, 3.358], [0.674, 10.546, 1.141], [1.362, 2.287, 0.068], [3.896, 2.89, 8.952], [9.219, 2.632, 9.399], [1.242, 7.358, 5.247], [1.704, 8.966, 7.773], [4.746, 1.999, 6.386], [2.763, 5.202, 10.046], [4.01, 7.53, 4.025], [0.112, 5.161, 9.8], [6.685, 0.941, 2.406], [2.455, 1.008, 7.264], [10.516, 1.202, 5.858], [1.91, 2.196, 2.761], [2.199, 5.459, 3.765], [8.341, 10.159, 9.0], [10.411, 7.663, 8.865], [5.743, 5.252, 2.731], [0.404, 6.374, 1.641], [2.204, 7.819, 10.503], [7.414, 9.456, 4.476], [6.058, 5.366, 7.874], [9.374, 7.001, 6.116], [2.778, 10.349, 10.454], [8.338, 6.253, 1.838], [6.237, 7.714, 2.631], [4.034, 1.956, 0.813], [4.808, 5.195, 5.195], [10.143, 5.571, 3.972], [6.264, 8.1, 10.427], [7.796, 1.066, 5.592], [2.976, 10.455, 2.603], [6.731, 3.573, 5.795], [4.295, 7.017, 1.037], [8.573, 4.803, 7.735], [10.138, 9.396, 6.403], [3.152, 4.338, 1.649], [7.453, 5.668, 4.505], [6.278, 10.171, 7.171], [6.987, 2.271, 8.338], [3.236, 4.715, 7.383], [3.453, 6.929, 6.708], [0.986, 5.852, 7.119], [1.712, 10.07, 5.022], [5.523, 4.633, 10.561], [3.938, 9.398, 5.984], [5.135, 9.968, 1.336], [10.079, 8.607, 0.452], [4.524, 2.988, 3.687], [7.878, 5.817, 10.228], [5.021, 9.983, 4.021], [2.398, 3.577, 5.454]], "Ta": [[0.956, 0.011, 6.678], [6.566, 9.615, 2.69], [6.755, 9.126, 8.808], [3.236, 2.704, 7.142], [8.649, 4.921, 3.091], [3.154, 9.274, 4.045], [0.425, 7.272, 3.503], [2.199, 0.989, 1.318]], "Ti": [[3.915, 3.78, 10.585], [2.297, 5.628, 5.68], [1.473, 4.958, 8.677], [8.357, 2.049, 2.025], [2.879, 3.557, 3.502], [5.833, 9.319, 5.662], [0.039, 7.628, 7.022], [5.541, 6.623, 4.041], [6.612, 2.007, 6.565], [5.671, 1.113, 0.821], [8.008, 1.138, 9.757], [0.282, 2.138, 9.33]], "Zr": [[7.667, 6.094, 6.559], [2.468, 6.216, 1.346], [6.304, 6.328, 0.959], [9.724, 6.64, 10.667], [9.17, 10.588, 4.877], [4.113, 8.767, 10.641], [7.328, 4.205, 9.079], [0.92, 9.288, 9.934]]}}, "structure_relaxed_by_dft": {"cubic_cell_side_angstrom": 10.659, "positions_angstrom": {"Al": [[4.668, 5.669, 6.929], [9.685, 9.995, 1.669], [3.366, 8.539, 7.372], [5.929, 3.922, 4.153]], "O": [[7.44, 3.297, 3.285], [9.34, 0.725, 3.0], [4.558, 8.718, 8.65], [7.067, 2.406, 0.394], [6.192, 0.246, 9.928], [2.01, 8.028, 2.752], [8.987, 0.793, 0.588], [6.039, 7.446, 5.778], [0.349, 0.408, 8.718], [1.235, 3.204, 8.114], [8.045, 9.338, 1.696], [9.408, 3.553, 1.897], [7.486, 7.682, 7.934], [10.063, 8.836, 3.365], [0.668, 10.546, 1.131], [1.381, 2.31, 0.062], [3.885, 2.878, 8.947], [9.195, 2.635, 9.394], [1.254, 7.351, 5.243], [1.7, 8.961, 7.761], [4.749, 2.004, 6.366], [2.771, 5.204, 10.033], [3.997, 7.517, 4.047], [0.128, 5.147, 9.803], [6.672, 0.934, 2.392], [2.463, 1.001, 7.233], [10.474, 1.208, 5.847], [1.887, 2.193, 2.772], [2.2, 5.462, 3.747], [8.345, 10.132, 8.971], [10.407, 7.64, 8.845], [5.723, 5.223, 2.741], [0.396, 6.388, 1.654], [2.196, 7.814, 10.497], [7.412, 9.422, 4.466], [6.055, 5.334, 7.876], [9.359, 6.982, 6.104], [2.773, 10.35, 10.429], [8.324, 6.254, 1.849], [6.213, 7.691, 2.64], [4.032, 1.953, 0.819], [4.767, 5.176, 5.201], [10.13, 5.562, 3.98], [6.249, 8.077, 10.413], [7.763, 1.05, 5.558], [2.971, 10.449, 2.598], [6.743, 3.589, 5.773], [4.287, 7.011, 1.057], [8.574, 4.765, 7.74], [10.119, 9.377, 6.391], [3.144, 4.326, 1.646], [7.432, 5.668, 4.493], [6.275, 10.13, 7.159], [6.984, 2.25, 8.31], [3.242, 4.71, 7.382], [3.458, 6.929, 6.724], [1.002, 5.845, 7.104], [1.698, 10.063, 5.019], [5.52, 4.62, 10.559], [3.938, 9.393, 5.976], [5.126, 9.949, 1.335], [10.06, 8.608, 0.438], [4.506, 2.96, 3.684], [7.872, 5.802, 10.223], [5.022, 9.969, 4.016], [2.391, 3.592, 5.446]], "Ta": [[0.933, 0.025, 6.69], [6.555, 9.597, 2.68], [6.751, 9.098, 8.79], [3.232, 2.705, 7.125], [8.64, 4.91, 3.09], [3.137, 9.268, 4.048], [0.406, 7.273, 3.505], [2.202, 0.999, 1.312]], "Ti": [[3.908, 3.774, 10.571], [2.329, 5.64, 5.653], [1.479, 4.958, 8.662], [8.336, 2.063, 2.009], [2.868, 3.554, 3.488], [5.831, 9.287, 5.648], [0.048, 7.611, 7.008], [5.529, 6.601, 4.042], [6.614, 2.014, 6.535], [5.668, 1.112, 0.81], [8.001, 1.121, 9.724], [0.281, 2.164, 9.321]], "Zr": [[7.673, 6.043, 6.558], [2.459, 6.213, 1.35], [6.297, 6.322, 0.957], [9.714, 6.63, 10.653], [9.168, 10.56, 4.848], [4.103, 8.761, 10.633], [7.322, 4.171, 9.1], [0.921, 9.291, 9.917]]}}, "run_times": ["melt and quench on the learned potential PET-MAD-S 1.6 (with VASP's single points, to correct its pressure), 6 runs (98 to 101 atoms): 6,757 to 7,482 s each on 4 vCPUs (AMD EPYC).", "r²SCAN+rVV10 relaxation in VASP, 6 runs (98 to 101 atoms): 477 to 7,625 s each on 16 vCPUs (AMD EPYC).", "r²SCAN response to a field in VASP, 4 runs (100 to 101 atoms): 2,042 to 2,619 s each on 16 vCPUs (AMD EPYC).", "r²SCAN+rVV10 force constants in VASP, 4 runs (100 to 101 atoms): 539 to 791 s each on 16 vCPUs (AMD EPYC).", "r²SCAN+rVV10 elastic constants in VASP, 6 runs (98 to 101 atoms): 973 to 1,561 s each on 16 vCPUs (AMD EPYC, Intel Xeon).", "HSE06 levels in VASP, 4 runs (100 to 101 atoms): 219 to 470 s each on 16 vCPUs (AMD EPYC).", "r²SCAN optical spectrum in VASP, 4 runs (100 to 101 atoms): 872 to 1,136 s each on 16 vCPUs (AMD EPYC)."]}